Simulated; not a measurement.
{"formula": "La5Pd6", "space_group": "Cmmm", "property": "optical response and colour of a metal", "method": {"name": "r²SCAN", "program": "dft", "known_error": "In our tests on 21 metals, its reflectance near 633 nm missed the measured one by 4 percentage points in the median, but by 19 to 28 in copper, TiN and AuAl₂, and in an earlier test by 38 in VN."}, "notes": ["The spectrum is that of independent particles, without local fields or spin–orbit coupling. The free electrons' damping isn't calculated, but taken as 0.1 eV. The transitions between bands are smeared by 0.1 eV, and their lifetimes, which would smooth peaks and dips, are left out.", "A reflectance is a flat surface's at normal incidence, and the colour is that of its mirror reflection in daylight. They and ε are means over polarisations. The film is free-standing and has that mean ε, and the sunlight is AM1.5G. The sphere is far smaller than the wavelength, and a value for a range is a mean over photon energy.", "r²SCAN misplaces the f levels of La, so the transitions from or to them are unreliable.", "The lowest plasmon is taken as the first energy at which ε₁ rises through zero with an ε₂ under 2, or under 5 if that zero is sharp. The strongest peak of energy loss can lie far higher. Over 8 eV ε₁ often grazes zero, so the plasmon can be many eV wide, and another zero could have counted. Its energy hasn't been tested against measurement."], "structure": {"cell": {"a": 4.355, "b": 31.44, "c": 4.001}, "sites": [["La", "2a", 0, 0, 0], ["La", "4i", 0, 0.3864, 0], ["La", "4j", 0, 0.1994, 0.5], ["Pd", "4i", 0, 0.2823, 0], ["Pd", "4j", 0, 0.0991, 0.5], ["Pd", "4j", 0, 0.4577, 0.5]], "relaxed_in": "r²SCAN", "starting_structure": "a calculated one from the Alexandria database"}, "values": {"unscreened_plasma_energy_of_free_electrons_eV": 3.34, "least_unscreened_plasma_energy_over_polarisations_eV": 2.89, "polarisation_of_plasmon_and_onset": "along a", "lowest_plasmon_eV": 10.47, "interband_onset_eV": null, "reflectance_percent": {"450 nm": 46, "550 nm": 47, "633 nm": 49, "650 nm": 50}, "permittivity_at_633_nm": {"ε1": 1.0, "ε2": 16}, "interband_ε2": {"0.5 eV": 63, "0.75 eV": 29, "1 eV": 17, "1.25 eV": 18, "1.5 eV": 17, "2 eV": 16, "3 eV": 12, "5 eV": 7.3}, "colour_CIELAB": {"L*": 74, "a*": 1, "b*": 1, "C*": 2}, "sunlight_absorbed_by_an_opaque_piece_percent": 47, "daylight_through_a_10_nm_film_percent": 29, "width_of_hyperbolic_range_eV": 0.0, "absorption_of_a_small_sphere_in_water_um2_per_um3": {"400 to 700 nm": 17, "700 to 1350 nm": 7.4}, "mean_interband_ε2_from_800_to_2500_nm": 25}, "ground_state": {"method": "r²SCAN", "program": "dft", "energy_above_hull_meV_per_atom": 18, "magnetic_order": "none"}, "notes_on_the_results": {"notes": ["The free electrons' plasma energy is 3.34 eV (3.7 along a, 2.9 along b and 3.3 along c). The plasmon is given for light polarised along a, where the crystal conducts best. That polarisation's ε₁ first rises through zero at 1.11 eV, but with an ε₂ of 21 that is too damped to count as a plasmon. The lowest zero that is sharp, or has little loss, is the plasmon at 10.47 eV.", "For light polarised along a, the ε₂ of the transitions between bands is already over 1 at 0.3 eV, the lowest energy that is looked at, so no onset is given. A clear window, in which it stays under 1 just above the plasmon, is looked for only where the plasmon lies under 5 eV.", "At 633 nm, by axis, ε is −2.2 + 18i along a, 1.2 + 14i along b and 4.0 + 17i along c. Depending on the polarisation, it reflects 55% along a, 46% along b and 48% along c, a contrast of 9 points.", "The absorption of a small sphere of it in water has no strong, clear peak between 0.5 and 5 eV, but rises to 73 μm² per μm³ by 5 eV. The sphere's plasmon needs ε₁ near −3.5 and a small ε₂.", "From 1.76 eV to 3.72 eV, ε₁ is negative for one polarisation and positive for another, and that is the widest of several such stretches. But to count as hyperbolic it has to be larger in size than ε₂ in both, and no such range is 0.05 eV wide. Within that stretch it comes nearest at 2.88 eV, where ε is −2.4 + 13i along a, 0.90 + 11i along b and 2.7 + 15i along c."]}, "run_times": {"this_property": ["r²SCAN single point with independent-particle optics (11 atoms, 224 k-points, 112-point k-mesh for the optics, 250 bands, k·p interpolation between the k-points): 4.0 min on 4 vCPUs (AMD EPYC)."]}}